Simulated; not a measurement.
{"formula": "CsK2CoH6", "space_group": "R-3", "property": "orbital make-up of the electronic states", "method": {"name": "r²SCAN, with Löwdin's projections of the states", "program": "our DFT code", "known_error": "In our tests on 61 crystals, our DFT code and VASP agreed within 0.05 eV on a centre and 1 point on a share nine times in ten, but another choice of orbitals often changes a share by 10 to 60% of itself, and typically moves a centre by 0.1 eV, or by 0.3 for an early metal's d and 0.7 for a metal's p."}, "notes": ["Our DFT code projects the states on free atoms' orbitals, made orthogonal by Löwdin's method, and our own script averages over energy, so counts and shares are approximate.", "A shell's centre is the mean energy of the middle 80% of its filled states, over all its element's atoms, and its marks are the means around their 10% and 90% points. Its count includes its share of the bonds, so a formally empty shell has one too.", "Energies are from the valence-band top, and states are counted down to −12 eV, or −17 for Cs 5p and K 3p. A shell may have gaps between its marks, so its centre is a mean and needn't be a level. Weight in a distant band can pull a mark far out, and the centre too.", "The shares of the highest filled and the lowest empty state are means over any states that are degenerate with them. Those within 0.3 eV can differ, since a flatter band nearby can outweigh that state.", "The empty d shell of Cs isn't projected on, so the other atoms' shares take in part of that weight.", "These states are calculated without spin–orbit coupling, which would split Cs 5p.", "The remaining notes are on the crystal's structure and ground state.", "The gap in r²SCAN is typically 20 to 30% too narrow, by our tests."], "caution": "Some of these results are doubtful; see the notes after them.", "structure": {"cell": {"a": 6.167, "c": 14.044}, "sites": [["Cs", "3a", 0, 0, 0], ["K", "6c", 0, 0, 0.2597], ["Co", "3b", 0, 0, 0.5], ["H", "18f", 0.021, 0.2152, 0.5637]], "relaxed_in": "r²SCAN", "starting_structure": "a calculated one from the Alexandria database"}, "values": {"filled_shells": {"Cs 5p": {"electrons_per_atom": 5.9, "centre_eV": -9.38, "lower_mark_eV": -9.4, "upper_mark_eV": -9.1}, "K 3p": {"electrons_per_atom": 6.0, "centre_eV": -14.24, "lower_mark_eV": -14.3, "upper_mark_eV": -14.2}, "Co 3d": {"electrons_per_atom": 7.9, "centre_eV": -0.58, "lower_mark_eV": -2.7, "upper_mark_eV": 0.0}, "H 1s": {"electrons_per_atom": 1.4, "centre_eV": -2.5, "lower_mark_eV": -5.2, "upper_mark_eV": -1.8}}, "shares_within_0.3_eV_of_the_valence_band_top_percent": {"Co 3d": 97, "the rest": 3}, "shares_within_0.3_eV_of_the_conduction_band_bottom_percent": {"Co 3d": 26, "H 1s": 16, "the rest": 59}, "shares_of_the_highest_filled_state_percent": {"Co 3d": 98, "the rest": 2}, "shares_of_the_lowest_empty_state_percent": {"Co 3d": 26, "H 1s": 12, "the rest": 63}}, "ground_state": {"method": "r²SCAN", "program": "our DFT code", "energy_above_hull_meV_per_atom": 37, "magnetic_order": "none"}, "notes_on_the_results": {"notes": ["The highest energy at which Cs 5p holds most of the states is −9.29 eV, and the next band begins 3.45 eV above that. The highest energy at which K 3p holds most of the states is −14.14 eV, and the next band begins 4.65 eV above that.", "The rest of the states lies in shells that aren't named, such as most elements' outer s, or in no orbital, as between the atoms. At the conduction-band bottom it is so large that the named shells are a poor description. Most metals' empty p shells aren't projected on, so their neighbours' counts and shares take in part of that weight."]}, "run_times": {"this_property": ["Our DFT code, r²SCAN single point with density of states (10 atoms, 5×5×5 k-mesh, 11×11×11 k-mesh for the density of states): 11 s on 16 vCPUs (Intel Xeon)."]}}